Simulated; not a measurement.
{"formula": "Ba2RhIr", "space_group": "R3m", "property": "relaxed structure and formation energy", "method": {"name": "r²SCAN+rVV10", "program": "dft", "known_error": "On layered crystals in our tests, it missed measured formation enthalpies by 0.08 eV per atom and volumes by 1.9% on average. Its competing phases and elements may have used any of our builds. Put on one zero, their energies agreed within 0.13 meV per atom in nine of ten, but about one magnetic run in fifty ended in another state."}, "notes": ["A learned potential took the relaxation's first steps, and DFT finished it. No distortion of lower symmetry was looked for, except any that an order of spins or orbitals brings, so the crystal may be unstable against one.", "The values with spin–orbit coupling rest on a further run, with no atom moved and the spins started along c. All the others leave it out.", "The hull is built from a list of measured and predicted phases of these elements, in the same method. Most of those were relaxed by a learned potential and then loosely by DFT, which in a few left the potential's cell as it was.", "In our tests the cohesive energies of 22 transition metals missed by 0.4 eV per atom on average, and a compound carries its elements' errors in proportion.", "The states at the Fermi level are averaged over about 0.1 eV.", "A label such as Ba1 counts that element's sites, in the structure's order.", "The formation energy is relative to bcc Ba, fcc Rh and fcc Ir.", "Our list of phases has no other structure of this formula, so none was compared.", "The magnetic orders were compared without spin–orbit coupling, which is strong on Rh, and can change which is lowest.", "r²SCAN+rVV10 can give a metal moments that are too large, or that the real one lacks, and can choose the wrong order."], "values": {"formation_energy_eV_per_atom": -0.201, "energy_above_hull_meV_per_atom": 37, "cohesive_energy_eV_per_atom": 4.67, "band_gap_eV": 0.0, "states_at_fermi_level_per_eV_per_atom": 0.79, "unenhanced_sommerfeld_coefficient_mJ_per_K2_per_mol_of_atoms": 1.87, "density_g_per_cm3": 6.68, "volume_Å3_per_atom": 35.43, "magnetic_order": "ferromagnetic", "kind_of_order_is_decided_in_this_method": true, "net_moment_μB_per_formula_unit": 1.58, "formation_energy_with_spin_orbit_eV_per_atom": -0.199, "band_gap_with_spin_orbit_eV": 0.0, "states_at_fermi_level_with_spin_orbit_per_eV_per_atom": 0.81, "dimensions_of_bonding": 2, "is_polar": true, "nearest_neighbours_Å": {"Rh–Ir": 2.53, "Ba–Ir": 3.28, "Ba–Rh": 3.28}, "neighbours": {"Ba1": "3 Rh at 3.28 Å and 3 Ir at 3.28 Å", "Ba2": "3 Ir at 3.28 Å and 3 Rh at 3.28 Å", "Rh": "3 Ir at 2.53 Å and 6 Ba at 3.28 Å", "Ir": "3 Rh at 2.53 Å and 6 Ba at 3.28 Å"}, "lowest_mixture_of_other_formulas": [{"formula": "Ba8Ir7", "space_group": "P-6m2", "share_of_atoms": 0.536, "formation_energy_eV_per_atom": -0.282, "structure_is_from": "our own calculations"}, {"formula": "Ba2Rh3", "space_group": "Cmce", "share_of_atoms": 0.383, "formation_energy_eV_per_atom": -0.186, "structure_is_from": "OQMD"}, {"formula": "Ba3Rh", "space_group": "C2/m", "share_of_atoms": 0.082, "formation_energy_eV_per_atom": -0.191, "structure_is_by_analogy": true}], "energy_above_that_mixture_meV_per_atom": 37}, "structure": {"cell": {"a": 4.38, "c": 25.591}, "sites": [["Ba", "3a", 0, 0, 0], ["Ba", "3a", 0, 0, 0.1635], ["Rh", "3a", 0, 0, 0.4149], ["Ir", "3a", 0, 0, 0.7485]], "relaxed_in": "r²SCAN+rVV10", "before_relaxation": {"source": "a calculated one from the Alexandria database", "space_group": "R3m", "cell": {"a": 4.453, "c": 25.822}, "sites": [["Ba", "3a", 0, 0, 0], ["Ba", "3a", 0, 0, 0.1611], ["Rh", "3a", 0, 0, 0.4138], ["Ir", "3a", 0, 0, 0.7473]]}}, "notes_on_the_results": {"notes": ["The strongest bonds, judged by their lengths, form layers, and the shortest contact between those is Ba–Ba at 5.03 Å.", "The relaxed crystal is itself among the listed phases, one from Alexandria."]}, "run_times": {"relaxation_and_ground_state": ["The learned potential PET-MAD, first guess at the structure, which DFT may not use (4 atoms): 11 s on 4 vCPUs (AMD EPYC).", "r²SCAN+rVV10 single point, 4 runs (4 atoms): from 9 s (81 k-points, spin-polarised) to 23 s (432 k-points, spin-polarised, light settings) on 4 vCPUs (AMD EPYC), summing to 71 s.", "r²SCAN+rVV10 single point, 9 runs (spin-polarised, light settings): from 11 s (8 atoms, 196 k-points) to 2.6 min (16 atoms, 400 k-points) on 16 vCPUs (AMD EPYC), summing to 5.3 min.", "r²SCAN+rVV10 relaxation, 4 runs (spin-polarised): from 18 s (4 atoms, 338 k-points, 6 steps) to 96 s (8 atoms, 968 k-points, 5 steps) on 16 vCPUs (AMD EPYC), summing to 3.3 min.", "r²SCAN+rVV10 single point (4 atoms, 392 k-points, spin-polarised, light settings): 84 s on 4 vCPUs (AMD EPYC).", "r²SCAN+rVV10 single point with band energies (4 atoms, 1,936 k-points, bands at 180 k-points, spin-polarised): 43 s on 16 vCPUs (AMD EPYC).", "r²SCAN+rVV10 single point with density of states (4 atoms, 1,323 k-points, spin-polarised): 33 s on 16 vCPUs (AMD EPYC).", "r²SCAN+rVV10+SOC single point with density of states (4 atoms, 1,323 k-points): 47 s on 16 vCPUs (AMD EPYC).", "Together these used 3.0 vCPU-hours."]}}